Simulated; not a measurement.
{"property": "adsorption energy", "adsorbate": "GeH4", "adsorbate_name": "germane", "adsorbate_formula": "H4Ge", "surface": "dried amorphous SiO₂, with strained, exposed Si and 1.4 free OH per nm²", "series": ["Adsorption of the hydrides of Ge, As, Se and Br on dried amorphous SiO₂, with strained, exposed Si and 1.4 free OH per nm², changing the element", "Adsorption of the compounds MH4 on dried amorphous SiO₂, with strained, exposed Si and 1.4 free OH per nm², changing the central atom M", "Adsorption of GeH4 on amorphous SiO₂, changing how the surface is ended"], "definition": "The energy of the slab with one adsorbate, less those of the relaxed clean slab and the free adsorbate, so that a negative one means binding. It has no zero-point, thermal or spin–orbit term.", "method": "Plane-wave PAW DFT, with a dipole correction and Gaussian smearing of 0.01 eV, extrapolated to none. r²SCAN+rVV10 relaxed the slabs at a cutoff of 570 eV with the Γ point. rev-vdW-DF2, RPBE-D3, HSE06-D3 and ωB97M-V are self-consistent single points on those structures, at 510 eV (570 for ωB97M-V). D3 is the dftd3 library's, with zero damping for RPBE and Becke–Johnson damping for HSE06. The free adsorbate is in a box, at Γ. The DFT code's cutoffs are the middle of a smooth edge, and its single points have its search for lower electronic states. The slab's runs have no spin, and that with the adsorbate was tested for a magnetic state.", "slab": "The slab was cut from a glass that the learned potential PET-MAD-S 1.6 quenched from the melt, and that r²SCAN+rVV10 relaxed to zero stress. Its lower part is held, and the cut bonds there are capped with H or OH. That potential chose which silanols to condense, and annealed the top, and r²SCAN+rVV10 then chose among several forms. Its cell has 58 O, 29 Si and 8 H, and one adsorbate on one side, which is 0.69 per nm².", "search": "The learned potential PET-MAD with D3 proposed poses from 80 starts and 48 further moves. DFT took a few steps in 10 trials, and went on to relax 4. The search was for the whole molecule, and didn't look for its reactions, whose products may lie much lower. Starts were put in contact, so a barrier may lie between the gas and a structure here.", "known_errors": "Against 14 measured energies of small molecules on hydroxylated silica, r²SCAN+rVV10 failed our check. It missed them by 0.51 eV on average (95% of their mean), mostly binding too strongly, and changes between like cases by 0.30 eV (326%). The other methods' errors in the energies were 83% in rev-vdW-DF2, 78% in RPBE-D3, 101% in HSE06-D3 and 93% in ωB97M-V. All but one of those cases set a powder against the best site of a small patch of glass, which has deep hollows and strained Si. They leave out additions across a Si–O bond, by a rule made after the first results. On quartz, the one crystal, r²SCAN+rVV10's error was 5%. None of those adsorbates had Ge. In 76 adsorptions of molecules on silicon and, less often, its oxide and nitride, mostly weak ones, the mean differences from our values corrected to CCSD(T) were 8% (0.05 eV) for r²SCAN+rVV10, 10% for rev-vdW-DF2, 12% for ωB97M-V, 15% for RPBE-D3 and 17% for HSE06-D3. In 70 random cases, two searches that were at least as thorough as this one differed by over 0.05 eV in five (by up to 1.2 eV, or about 50%), and in a sixth only one of them found a minimum with the molecule whole. So a lower structure is missed in a few per cent or more. In 25 cases, 1.3 to 2 times the area moved the energy by 0.02 eV on average (1%), and 0.19 at most. In 27 cases on nine crystalline faces, a slab half as thick again moved it by 0.01 eV on average (1%) and 0.08 at most, but on rutile TiO₂(110) the thickness moved it by up to 0.3 eV (12%). ", "notes": ["This is one patch of 1.5 nm² of one glass, whose sites differ from each other and from other patches'. It has strained small rings, and hollows about 5 Å deep. Its two silanols are a vicinal pair, with no hydrogen bond. One top Si is strongly flattened, and may be unusually reactive.", "The energies here count from a higher, metastable form."], "adsorption_energy_eV": {"r²SCAN+rVV10": -0.31, "rev-vdW-DF2": -0.28, "RPBE-D3": -0.29, "HSE06-D3": -0.41, "ωB97M-V": -0.34}, "agreement": "The 5 functionals agree on the sign. They span 0.13 eV, or 42% of r²SCAN+rVV10's value.", "in_r²SCAN+rVV10": {"geometry": {"about": "A bond here is a distance within 0.4 Å of the sum of two covalent radii, or 0.3 Å with H.", "binding": "No atom of it is within bonding distance of the surface, and it has no ordinary hydrogen bond.", "pair_that_comes_nearest_to_a_bond_ang": {"adsorbate H to surface H": 1.94}, "height_of_its_lowest_Ge_over_the_outermost_O_ang": -0.53, "its_most_changed_bonds_free_and_adsorbed_ang": {"Ge–H": [[1.519, 1.532], [1.52, 1.514], [1.519, 1.522], [1.519, 1.52]]}, "largest_move_in_the_slab_but_for_H_ang": {"O": 0.24}, "shortest_distance_to_its_periodic_images_ang": 9.83}, "parts_of_the_energy_eV": {"straining_the_slab": 0.0, "straining_the_adsorbate": 0.01, "joining_the_two_in_those_shapes": -0.32}, "rVV10's_term_within_the_whole_eV": -0.2, "bader_charges_e": {"net_on_the_adsorbate's_atoms": 0.03}, "dipole_of_the_free_adsorbate_debye": 0.0, "shift_of_the_vacuum_level_on_adsorption_eV": -0.05, "vibrations": {"about": "Harmonic and unscaled. The slab is fixed. Modes against the surface are rough, and those under 100 cm⁻¹ aren't listed.", "free_per_cm": [2177, 2176, 2176, 2163, 942, 941, 822, 820, 820], "adsorbed_per_cm": [2207, 2173, 2160, 2106, 948, 936, 838, 823, 803, 213, 183], "change_of_zero_point_energy_on_adsorption_eV": 0.03}, "structure": {"about": "In Å, from the slab's nearest atom, with z along the outward normal.", "cell_ang": [[12.048, 0.0, 0.0], [-0.184, 12.041, 0.0], [0.0, 0.0, 27.0]], "adsorbate": ["Ge -2.19 -1.80 -0.34", "H -1.73 -2.40 -1.66", "H -1.88 -0.30 -0.37", "H -1.40 -2.42 0.81", "H -3.68 -1.98 -0.12"], "nearest_atoms_of_the_slab": ["H 0.00 0.00 0.00", "O -6.32 -1.49 0.33", "O 0.96 0.05 0.04", "O -4.66 -2.10 -2.88", "O 0.78 -3.76 -2.36", "O 1.39 -2.55 -0.28", "O -4.50 0.58 -1.87", "H -6.76 -2.32 0.47", "O -0.19 -5.15 -0.56", "Si 1.09 -4.08 -0.80", "Si -5.24 -0.56 -2.79", "O 0.00 1.12 -3.03", "O -2.36 0.39 -3.88", "O -2.13 2.66 -2.54", "O -3.97 2.82 -0.68", "O 1.62 -0.85 -2.40", "Si -7.07 -0.39 -0.59", "Si 1.83 -1.03 -0.78", "Si -1.40 1.69 -3.59"]}}, "orbital_levels_from_the_vacuum_eV": {"about": "A thin slab's edges differ from a thick crystal's, and may be those of either face. An empty level within 1.2 eV of the vacuum is left out.", "r²SCAN+rVV10": {"clean_slab_over_the_whole_zone": {"highest_filled": -8.0, "lowest_empty": -2.19}, "free_adsorbate": {"highest_filled": -8.66}, "with_the_adsorbate_on_the_mesh": {"highest_filled": -7.95, "lowest_empty": -2.15, "shares_of_those_on_the_adsorbate": [0.0, 0.05]}}, "HSE06": {"clean_slab_over_the_whole_zone": {"highest_filled": -8.93, "lowest_empty": -2.01}, "free_adsorbate": {"highest_filled": -9.25}, "with_the_adsorbate_on_the_mesh": {"highest_filled": -8.88, "lowest_empty": -1.95, "shares_of_those_on_the_adsorbate": [0.0, 0.06]}}}, "runs_below": "They are those on the slab with its adsorbate, and any that ran out of memory. The references' had like inputs, and are left out with their warnings. The first steps were stopped after six on purpose, which the DFT code can call a failure.", "run_times": ["search for poses with the learned potential PET-MAD-S 1.6.0 and D3 (100 atoms): 869 s on 16 vCPUs (Intel Xeon).", "r²SCAN+rVV10 first steps from several poses in the DFT code, 3 runs (100 atoms): 144 to 245 s each on 8 vCPUs (AMD EPYC, Intel Xeon).", "r²SCAN+rVV10 relaxation, 4 runs (100 atoms): 27 to 178 s each on 8 vCPUs (AMD EPYC, Intel Xeon).", "r²SCAN+rVV10 forces at displaced structures, for vibrations, in the DFT code (100 atoms): 657 s on 8 vCPUs (AMD EPYC).", "r²SCAN+rVV10 single point, 2 runs (100 atoms): 67 to 125 s each on 8 vCPUs (AMD EPYC).", "rev-vdW-DF2 and RPBE single points (100 atoms): 39 s on 8 vCPUs (Intel Xeon).", "HSE06 single point (100 atoms): 165 s on 8 vCPUs (AMD EPYC).", "ωB97M-V single point (100 atoms): 619 s on 8 vCPUs (AMD EPYC)."]}